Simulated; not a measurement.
{"formula": "YMn3(BO3)4", "space_group": "R3", "property": "effective masses", "method": {"name": "r²SCAN+U without spin–orbit coupling or phonons, as the bare bands' conductivity masses, averaged over each edge's carriers at 300 K", "program": "The DFT code and BoltzTraP2 26.3.1"}, "notes": ["A carrier's mass is the harmonic mean over directions.", "The distance to the next band is the least at one k-point, among the states within 0.1 eV of the edge.", "A density-of-states mass is that of one band with both spins which would hold as many carriers.", "The moments are held in their order, which a real crystal may have lost at 300 K. Another order, even of nearly the same energy, can halve or double a heavy mass.", "These masses can depend strongly on the U, and with the same U two codes differed by a quarter in one of our tests. Real carriers in such a crystal may hop as small polarons, which are left out.", "Coordinates of k are in the reciprocal axes of the conventional cell.", "The remaining notes are on the crystal's structure and ground state.", "In our tests on oxides, the gap in r²SCAN with a U missed measured ones by 0.5 eV on average, and was about as often too wide as too narrow.", "r²SCAN+U can choose the wrong magnetic order, or give one to a crystal that really has none.", "With a U, an order of the d orbitals can distort a crystal far more than it really does."], "caution": "Some of these results are doubtful; see the notes after them.", "structure": {"cell": {"a": 9.433, "c": 7.718}, "sites": [["Y", "3a", 0, 0, 0], ["Mn", "9b", 0.0015, 0.552, 0.0212], ["B", "3a", 0, 0, 0.521], ["B", "9b", 0.1184, 0.337, 0.8593], ["O", "9b", 0.0177, 0.1956, 0.1882], ["O", "9b", 0.0223, 0.602, 0.5684], ["O", "9b", 0.1402, 0.4508, 0.4869], ["O", "9b", 0.1465, 0.1452, 0.5224]], "relaxed_in": "r²SCAN+U (U = 1.7 eV on Mn)", "starting_structure": "a guess, made by putting other elements into a known structure and scaling its cell"}, "values": {"electron_mass_mₑ": 2.0, "electron_masses_by_direction_mₑ": {"in the ab plane": 1.7, "along c": 3.4}, "electron_density_of_states_mass_mₑ": 1.5, "effective_density_of_conduction_states_at_300_K_per_cm3": 4.6e+19, "conduction_bottom_at": "Γ", "distance_to_the_next_conduction_band_of_its_spin_eV": 0.09, "distance_to_the_conduction_bottom_of_the_other_spin_eV": 2.39, "hole_mass_mₑ": 6.9, "hole_masses_by_direction_mₑ": {"in the ab plane": 6.6, "along c": 7.6}, "hole_density_of_states_mass_mₑ": 6.4, "effective_density_of_valence_states_at_300_K_per_cm3": 4.1e+20, "valence_top_at": "zone-boundary point k = (0.5, 0.5, 0)", "distance_to_the_next_valence_band_of_its_spin_eV": 0.05, "distance_to_the_valence_top_of_the_other_spin_eV": 1.09}, "ground_state": {"method": "r²SCAN+U", "program": "dft", "energy_above_hull_meV_per_atom": 28, "magnetic_order": "ferromagnetic"}, "notes_on_the_results": {"notes": ["The gap of these bands, 0.97 eV, is well under HSE06's, 2.49, but HSE06 can overstate the gaps of such compounds, so either may be the nearer.", "The remaining notes are on the crystal's structure and ground state.", "The crystal's relaxation began in space group R32 with 20 atoms in the primitive cell, and didn't keep that symmetry."], "on_the_method": {"known_error": "We have no test on magnets or on bands as narrow as its holes', whose masses depend strongly on the functional and the U, and whose real carriers often hop as small polarons."}}, "run_times": {"this_property": ["r²SCAN+U single point with band energies, 5 runs (20 atoms, 256 k-points, spin-polarised): from 26 s (bands at 60 k-points) to 77 s (bands at 320 k-points) on 16 vCPUs (AMD EPYC), summing to 4.9 min.", "BoltzTraP2, band interpolation and Boltzmann transport (20 atoms, 6 bands, 581 irreducible k-points): 7 s on 4 vCPUs (AMD EPYC).", "Together these used 78 vCPU-minutes."]}}